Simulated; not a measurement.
{"formula": "La2WN4", "space_group": "Fddd", "property": "large polarons", "method": {"name": "r²SCAN, by Fröhlich's model and Feynman's solution of it, from the band masses, the Born charges and the vibrations at Γ", "program": "dft", "known_error": "In our tests on six simple semiconductors and halides, the electrons' coupling lay within 20% of the value that follows from measurements in five (listed by Devreese, arXiv:cond-mat/0004497) and was half of it in CuCl (whose measured phonon we took from memory), and holes, edges of d or f bands and compounds of Pb, Bi or Po weren't tested."}, "notes": ["Spin–orbit coupling is left out. Where an edge is made of the levels of W, other than s levels, it can change that carrier's mass severalfold, and the other values change with the mass.", "Masses are in electron masses, at the polar phonons' energy from each band edge, and α is the Fröhlich coupling. The model leaves out short-range forces, which can trap a carrier whatever its α.", "Here k is in the reciprocal vectors of the cell that is given.", "The remaining notes are on the crystal's structure and ground state.", "The gap in r²SCAN is typically 20 to 30% too narrow, by our tests."], "structure": {"origin_choice": 2, "cell": {"a": 6.758, "b": 10.691, "c": 13.222}, "sites": [["La", "16f", 0.125, 0.4369, 0.125], ["W", "8a", 0.125, 0.125, 0.125], ["N", "32h", 0.0324, 0.2631, 0.4477]], "relaxed_in": "r²SCAN", "starting_structure": "a guess, made by putting other elements into another crystal's structure, and relaxing or resizing it with learned potentials"}, "values": {"electron_frohlich_coupling": 1.25, "electron_polaron_binding_meV": 65, "electron_polaron_mass_m_e": 0.58, "hole_frohlich_coupling": 2.19, "hole_polaron_binding_meV": 114, "hole_polaron_mass_m_e": 2.1, "mean_longitudinal_polar_phonon_meV": 51}, "ground_state": {"method": "r²SCAN", "program": "dft", "energy_above_hull_meV_per_atom": 0, "magnetic_order": "none"}, "notes_on_the_results": {"notes": ["ε∞ is 6.48 and ε₀ is 20.9, and 1/ε∞ − 1/ε₀, as a mean over directions, is 0.106. The longitudinal polar modes that screen most lie between 24 and 100 meV. One mean stands for them only roughly.", "Electrons, at Γ: the conductivity mass is 0.45, and α uses ⟨√m⟩² = 0.47. Summed over the polar modes, α is 1.25, and with a mean phonon of 51 meV the length √(ħ/2mω) is 12.6 Å. The polaron is bound by 64.9 meV, and its mass is 0.58.", "Holes, at a point near k = (0.48, 0, 0): the conductivity mass is 1.4, and α uses ⟨√m⟩² = 1.4. Summed over the polar modes, α is 2.19, and with a mean phonon of 50 meV the length √(ħ/2mω) is 7.3 Å. The polaron is bound by 114 meV, and its mass is 2.1. Another valley at a point near k = (0, 0.84, 0), 0.05 eV further from the gap, is left out."]}, "run_times": {"this_property": ["r²SCAN DFPT Γ-point phonons, permittivity and Born charges with their ground state (14 atoms, 75 k-points, further k-points of its own for the field's response): 42 s on 16 vCPUs (AMD EPYC).", "r²SCAN single point with band energies, 5 runs (14 atoms, 45 k-points): from 7 s (bands at 1 k-point) to 26 s (bands at 56 k-points) on 4 vCPUs, summing to 71 s.", "r²SCAN single point with band energies (14 atoms, 45 k-points, bands at 99 k-points): 14 s on 16 vCPUs (AMD EPYC).", "Together these used 20 vCPU-minutes."]}}